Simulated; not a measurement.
{"formula": "SnP4O11", "space_group": "Cmce", "property": "Bader charges", "method": {"name": "r²SCAN, with Bader's analysis of the density", "program": "our DFT code", "known_error": "In our tests on over 100 crystals, our DFT code's and VASP's mean charges of an element differed by 0.01 e in the median, and by about 0.3 e at most, in perchlorates, where our DFT code's match a calculation with all the electrons."}, "notes": ["Sites are numbered by element in the order of the structure's list, and are given only where an element's atoms differ by 0.05 e or more.", "A Bader charge is not an oxidation state: in a salt it's usually smaller, and in an alloy it also counts how the atoms share the space.", "Our own script averages the atoms' charges, and gives any maximum of the density on a bond between two like atoms of a non-metal or metalloid to those atoms.", "The values leave out spin–orbit coupling.", "The remaining notes are on the crystal's structure and ground state.", "The gap in r²SCAN is typically 20 to 30% too narrow, by our tests."], "structure": {"cell": {"a": 13.176, "b": 12.466, "c": 12.106}, "sites": [["Sn", "8f", 0, 0.2175, 0.0155], ["P", "8d", 0.2041, 0, 0], ["P", "8f", 0, 0.0601, 0.2708], ["P", "16g", 0.1642, 0.0837, 0.6718], ["O", "8e", 0.25, 0.3689, 0.25], ["O", "8f", 0, 0.0887, 0.3881], ["O", "8f", 0, 0.139, 0.1794], ["O", "16g", 0.095, 0.0215, 0.7555], ["O", "16g", 0.1159, 0.1703, 0.6101], ["O", "16g", 0.1524, 0.1046, 0.9951], ["O", "16g", 0.2157, 0.0074, 0.3967]], "relaxed_in": "r²SCAN", "starting_structure": "a calculated one from the Materials Project"}, "values": {"mean_charges_e": {"Sn": 1.68, "P": 3.86, "O": -1.56}, "charges_of_unlike_sites_e": {"O1": -1.59, "O2": -1.53, "O3": -1.53, "O4": -1.59, "O5": -1.52, "O6": -1.54, "O7": -1.59}, "mean_basin_volumes_Å3": {"Sn": 23.2, "P": 3.0, "O": 17.1}}, "ground_state": {"method": "r²SCAN", "program": "our DFT code", "energy_above_hull_meV_per_atom": 25, "magnetic_order": "none"}, "notes_on_the_results": {"notes": ["The basins leave out 10% of the cell, where the density is under 0.001 electrons per bohr³.", "The remaining notes are on the crystal's structure and ground state.", "The crystal's relaxation began in space group P2_1/c with 64 atoms in the primitive cell, and ended within 0.03 Å of the higher symmetry of space group Cmce."]}, "run_times": {"this_property": ["Our DFT code, r²SCAN single point with Bader charges (64 atoms, 36 k-points): 49 s on 16 vCPUs (AMD EPYC)."]}}